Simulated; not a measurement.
{"formula": "LaCu3Mn4O12", "space_group": "Im-3", "property": "relaxed structure and formation energy", "method": {"name": "r²SCAN+U (U = 1.7 eV on Mn)", "program": "dft", "known_error": "On oxides and halides with a U in our tests, it missed measured formation enthalpies by 0.03 eV per atom and volumes by 1% on average. Its competing phases and elements may have used any of our builds. Put on one zero, their energies agreed within 0.13 meV per atom in nine of ten, but about one magnetic run in fifty ended in another state."}, "notes": ["A learned potential took the relaxation's first steps, and DFT finished it. No distortion of lower symmetry was looked for, except any that an order of spins or orbitals brings, so the crystal may be unstable against one.", "The hull is built from a list of measured and predicted phases of these elements, in the same method. Most of those were relaxed by a learned potential and then loosely by DFT, which in a few left the potential's cell as it was.", "The energies of the metals with a U, and of O₂, F₂ and Cl₂, each have a shift that is fitted to measured formation enthalpies.", "The states at the Fermi level are averaged over about 0.1 eV.", "The formation energy is relative to double hcp La, fcc Cu, Mn's fitted energy and O₂'s fitted energy.", "Our list of phases has no other structure of this formula, so none was compared.", "The relaxed crystal is itself among the listed phases, one from the Materials Project.", "r²SCAN binds monovalent Cu in oxides too weakly against divalent Cu and the metal, by about 0.1 eV for each Cu atom in our test against measurement. So it makes Cu₂O unstable against CuO and Cu, though the real one is stable.", "r²SCAN+U can choose the wrong magnetic order, or give one to a crystal that really has none."], "caution": "Some of these results are doubtful; see the notes after them.", "structure": {"cell": {"a": 7.319}, "sites": [["La", "2a", 0, 0, 0], ["Cu", "6b", 0, 0.5, 0.5], ["Mn", "8c", 0.25, 0.25, 0.25], ["O", "24g", 0, 0.181, 0.3027]], "relaxed_in": "r²SCAN+U (U = 1.7 eV on Mn)", "before_relaxation": {"source": "a calculated one from the Alexandria database", "space_group": "Im-3", "cell": {"a": 7.484}, "sites": [["La", "2a", 0, 0, 0], ["Cu", "6b", 0, 0.5, 0.5], ["Mn", "8c", 0.25, 0.25, 0.25], ["O", "24g", 0, 0.1709, 0.3089]]}}, "values": {"formation_energy_eV_per_atom": -1.852, "energy_above_hull_meV_per_atom": 5, "band_gap_eV": 0.0, "states_at_fermi_level_per_eV_per_atom": 0.17, "unenhanced_sommerfeld_coefficient_mJ_per_K2_per_mol_of_atoms": 0.41, "density_g_per_cm3": 6.28, "volume_Å3_per_atom": 9.8, "magnetic_order": "ferrimagnetic", "kind_of_order_is_decided_in_this_method": true, "net_moment_μB_per_formula_unit": 10.0, "dimensions_of_bonding": 3, "is_polar": false, "nearest_neighbours_Å": {"Mn–O": 1.94, "Cu–O": 1.96, "La–O": 2.58}, "neighbours": {"La": "12 O at 2.58 Å [LaO₁₂ icosahedron]", "Cu": "8 O (4 at 1.96 and 4 at 2.75 Å) [CuO₄ square, angles 85 to 95°; 4 more O at 3.22 Å]", "Mn": "6 O at 1.94 Å [MnO₆ octahedron]", "O": "2 Mn at 1.94 Å, 2 Cu at 1.96 and 2.75 Å and 1 La at 2.58 Å"}, "shortest_distances_of_other_pairs_Å": {"La–Mn": 3.17, "Cu–Mn": 3.17, "La–Cu": 3.66, "Cu–Cu": 3.66, "Mn–Mn": 3.66}, "lowest_mixture_of_other_formulas": [{"formula": "LaMn2O5", "space_group": "Pbam", "share_of_atoms": 0.4, "formation_energy_eV_per_atom": -2.631, "structure_is_from": "the Materials Project"}, {"formula": "CuO", "space_group": "C2/c", "share_of_atoms": 0.3, "formation_energy_eV_per_atom": -0.845, "structure_is_from": "the Materials Project"}, {"formula": "MnO2", "space_group": "P4_2/mnm", "share_of_atoms": 0.3, "formation_energy_eV_per_atom": -1.836, "structure_is_from": "the Materials Project"}], "energy_above_that_mixture_meV_per_atom": 5}, "notes_on_the_results": {"notes": ["Through its 12 O, La shares faces with 8 Mn, edges with 6 Cu, and corners with 12 Cu. Through its 8 O, Cu shares edges with 2 La, 4 Cu and 8 Mn, and corners with 4 La. Through its 6 O, Mn shares faces with 2 La, edges with 6 Cu, and corners with 6 Mn (Mn–O–Mn 142°).", "Occupations of the d shells' natural orbitals, out of 1 for each spin, with U = 1.7 eV on Mn: Mn, majority 0.99 × 3, 0.57 × 2 and minority 0.26 × 2, 0.13, 0.11 × 2.", "The electrons with a U may settle in several states, and this is the lowest that a search found in this cell.", "The crystal comes out as a metal with its U, which suits insulators: a U favours moments, and an order of charges or orbitals that would open a gap can be missed."]}, "run_times": {"relaxation_and_ground_state": ["The learned potential PET-OMat, first guess at the structure, which DFT may not use (20 atoms): 10 s on 4 vCPUs (AMD EPYC).", "r²SCAN+U single point, 14 runs (20 atoms, spin-polarised): from 9 s (3×3×3 k-mesh, light settings) to 36 s (4×4×4 k-mesh) on 4 vCPUs (AMD EPYC), summing to 4.4 min.", "r²SCAN+U single point, 14 runs (spin-polarised): from 13 s (20 atoms, 6×6×6 k-mesh, light settings) to 34 s (40 atoms, 108 k-points, light settings) on 16 vCPUs (AMD EPYC), summing to 4.8 min.", "r²SCAN+U search for the lowest filling of the orbitals, 2 runs (20 atoms, 3×3×3 k-mesh, spin-polarised, light settings): 11 s to 3.5 min each on 4 vCPUs (AMD EPYC).", "r²SCAN+U relaxation, 2 runs (20 atoms, 6×6×6 k-mesh, spin-polarised): 20 s (6 steps) and 21 s (5 steps) on 16 vCPUs (AMD EPYC).", "r²SCAN+U single point with band energies, 3 runs (20 atoms, 8×8×8 k-mesh, spin-polarised): from 15 s (bands at 14 k-points) to 21 s (bands at 90 k-points) on 16 vCPUs (AMD EPYC), summing to 52 s.", "Together these used 2.2 vCPU-hours."]}}